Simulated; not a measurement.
{"formula": "LiHoO2", "space_group": "P2_1/c", "property": "refractive index and optical absorption", "method": {"name": "r²SCAN by independent particles, moved to HSE06's gap, without excitons, local fields, phonons or spin–orbit coupling", "program": "our DFT code"}, "notes": ["The 4f electrons of Ho are held in the core, so every transition from or to them is missing, and the real crystal can absorb light below these onsets.", "The remaining notes are on the crystal's structure and ground state.", "A real form can lie above another if it is made at high pressure or temperature. DFT can also misrank two forms, as r²SCAN puts rutile above anatase, and hcp Co above bcc.", "Ho is calculated as trivalent, with its 4f electrons held in the core, so their moment and levels are left out. Its PAW file is pslibrary's, regenerated with an added f projector that was set by agreement with VASP.", "The gap in r²SCAN is usually too narrow, but the 4f levels that are left out, above all Pr's and Tb's, can really lie inside a wide gap, and make the real one narrower still."], "caution": "The crystal's structure or ground state is in some doubt; see the notes after the results.", "structure": {"cell": {"a": 6.144, "b": 6.086, "c": 6.236, "beta": 119.42}, "sites": [["Li", "4e", 0.2062, 0.157, 0.432], ["Ho", "4e", 0.2676, 0.6311, 0.5231], ["O", "4e", 0.0474, 0.6079, 0.7364], ["O", "4e", 0.4869, 0.1742, 0.1509]], "relaxed_in": "r²SCAN", "starting_structure": "a calculated one from the Materials Project"}, "values": {"refractive_index_at_long_wavelengths": 1.82, "electronic_permittivity": 3.31, "refractive_index_at_589_nm": 1.85, "refractive_index_at_589_nm_by_polarisation": {"along b": 1.84, "at 47° from a": 1.84, "at 18° from c": 1.86}, "birefringence_at_long_wavelengths": 0.023, "birefringence_at_589_nm": 0.026, "abbe_number": 46, "onset_of_direct_absorption_at_1_per_μm_eV": 5.89, "onset_above_band_gap_eV": 0.19, "onset_of_direct_absorption_at_10_per_μm_eV": 6.77, "direct_absorption_at_589_nm_per_μm": 0, "efficiency_of_an_ideal_solar_cell_0.5_μm_thick_by_direct_absorption_percent": 0.0}, "ground_state": {"method": "r²SCAN", "program": "our DFT code", "energy_above_hull_meV_per_atom": 13, "magnetic_order_without_4f_moments": "none"}, "notes_on_the_results": {"notes": ["Every transition is moved up by 0.96 eV, which makes the least direct gap 5.71 eV, as in HSE06. That is also its band gap.", "The transition across r²SCAN's least direct gap, at Γ, is allowed: its Kane energy 2|p|²/m is 1.34 eV, as a mean over polarisations.", "Some polarisation reaches 1 per μm at 5.73 eV, and at 6.05 eV all of them do, a spread of 0.32 eV. The first polarisation lies nearly perpendicular to the bc plane and the last at 9° from c, 76° apart.", "Up to 13 eV, the mean ε₂, smoothed, has a peak of 5.9 at 8.3 eV.", "The onsets share the error of HSE06's gap. In our tests on crystals other than halides to which it gave 4 to 6 eV, HSE06 missed 14 measured band gaps by 0.4 eV on average, nearly always too narrow, and 28 edges of absorption by as much, either way.", "The remaining notes are on the crystal's structure and ground state.", "The crystal lies 13 meV per atom above another structure of this formula, one built by analogy with a form of LiDyO₂, in space group Pnma."], "on_the_method": {"known_error": "We have no test with 4f electrons held in the core, and in our tests on 54 other crystals with direct gaps over 1.2 eV, it missed the refractive index measured below the gap by 3% on average."}}, "run_times": {"this_property": ["Our DFT code, HSE06 single point with band energies (16 atoms, 3×3×3 k-mesh, bands at 9 k-points): 1.8 min on 16 vCPUs (AMD EPYC).", "Our DFT code, r²SCAN single point with independent-particle optics, 2 runs (16 atoms, 96 k-points): 17 s (1 k-point for the optics, 50 empty bands) and 4.1 min (66 empty bands) on 4 vCPUs (AMD EPYC).", "Together these used 46 vCPU-minutes."]}}